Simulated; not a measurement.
{"formula": "InGaVF6", "space_group": "P312", "property": "lattice thermal conductivity", "of": {"temperature_K": 600}, "method": {"name": "the phonons' Boltzmann equation with three-phonon, four-phonon and isotope scattering but none by spins, and wave-like tunnelling between branches, on forces from r²SCAN+U", "program": "The DFT code, phono3py 4.13 and FourPhonon 1.3, with our own scripts for the force constants", "known_error": "In our tests near 300 K, some in PBEsol, crystals that were too anharmonic for this method or had imaginary modes came out at 0.3 to 4 times the measured value."}, "notes": ["The crystal is taken as perfectly ordered, and any mixing of its elements on one kind of site, as in a solid solution, would usually lower the conductivity, and greatly if their masses differ widely.", "Wavevectors q are in the reciprocal axes of the conventional cell.", "The remaining notes are on the crystal's structure and ground state.", "In our tests on five chlorides and bromides, the gap in r²SCAN with a U was up to 1.5 eV too narrow. We have tested no fluoride, whose gap may be several eV too narrow.", "r²SCAN+U can choose the wrong magnetic order, or give one to a crystal that really has none."], "caution": "Some of these results are doubtful; see the notes after them.", "values": {"conductivity_W_per_m_K": null}, "structure": {"cell": {"a": 5.356, "c": 5.915}, "sites": [["In", "1a", 0, 0, 0], ["Ga", "1d", "1/3", "2/3", 0.5], ["V", "1f", "2/3", "1/3", 0.5], ["F", "6l", 0.0262, 0.384, 0.3212]], "relaxed_in": "r²SCAN+U (U = 1 eV on V)", "starting_structure": "a calculated one from the Alexandria database"}, "ground_state": {"method": "r²SCAN+U", "program": "dft", "energy_above_hull_meV_per_atom": 40, "magnetic_order": "antiferromagnetic", "kind_of_order_is_decided_in_this_method": false}, "notes_on_the_results": {"notes": ["The conductivity isn't settled, since at 600 K the calculated widths of its phonons are on average 13.4% of their frequencies, and we trust this perturbation theory only up to 8%. Without four-phonon scattering, whose calculated rates are unsure once they are so high, the mean width would be 4.6%. The fitted force constants give no imaginary phonon.", "The solution itself came to 0.69 W/(m K), as a mean over directions. That and the figures below may be far off, and count as no values. In our tests, crystals that were too anharmonic mostly came out at 0.4 to 0.9 times their measured conductivities, but CuI at 4 times. The force constants were fitted to the forces in 78 randomly displaced supercells, with Born charges found by perturbation theory with PBEsol+U, on the crystal as relaxed in that, with a U of 2.4 eV on V.", "By direction, the solution came to 0.85 W/(m K) in the plane of a and b, and 0.37 along c.", "The forces are those of the antiferromagnetic state that was calculated, at 0 K. Its spins then have less symmetry than the crystal, so the fit averages the force constants over their domains, and misses the harmonic forces by 1.9%. Heat that the spins carry is left out, and so is their scattering of phonons. That scattering would lower the lattice's part, above all where the spins are disordered. In our test at 300 K, MnF₂, MnO and MnTe, and NiO and Fe₂O₃ with a U, came out at 0.7 to 1.4 times their measured conductivities, but Cr₂O₃ at 3.4 times.", "The heat capacity is 2.43 MJ/(m³ K). In displacements as large as classical thermal motion's, the cubic forces are 29% of the harmonic ones. The strongest bonds set that figure, which says little of a loosely held atom. Over all the modes, most of which carry little heat, the phonons' widths are on average 13.4% of their frequencies, and would be 4.6% without four-phonon scattering. Four-phonon collisions make 43% of the scattering of those that carry the heat.", "Half of the heat is carried by phonons below 104 cm⁻¹, and nine tenths below 270, in a spectrum that reaches 512 and whose widest gap runs from 275 to 318. Half is carried by free paths of over 0.72 nm, in modes that hold 6.9% of the heat capacity. Half is carried by phonons that are faster than 1.5 km/s, and half by those that live longer than 0.47 ps. These medians follow whichever modes still carry the heat, so more scattering can raise them. Those figures are of the mean over directions. In the worst one, half of the heat is carried by modes that hold 0.88% of the heat capacity, and the carriers' velocities have a median component that way of 1.1 km/s, and their lifetimes a median of 0.85 ps. In the best, those are 4.2%, 1.2 km/s and 0.46 ps.", "By frequency, in steps of 50 cm⁻¹ from zero, the shares of the heat are 32, 16, 16, 7, 12, 6, 1 and 3%, with 5% above 400. By branch, counted from the lowest at each wavevector, the first 6 carry 11, 15, 7, 2, 4 and 10%, and the other 21 together 51%.", "These are the 8 modes with the largest shares of the heat on this mesh of 1,089 wavevectors, each with its number of equivalent wavevectors, its frequency, speed and lifetime, and their joint share: branch 2 at q = (1/11, 0, 0), ×6, 13 cm⁻¹, 2.0 km/s, 9.8 ps, 3.5%; branch 3 at q = (1/11, 0, 0), ×6, 28 cm⁻¹, 4.1 km/s, 1.9 ps, 3.0%; branch 2 at q = (1/11, 0, 1/9), ×12, 16 cm⁻¹, 1.6 km/s, 5.7 ps, 2.5%; branch 1 at q = (1/11, 0, 1/9), ×12, 15 cm⁻¹, 1.8 km/s, 4.6 ps, 2.5%; branch 2 at q = (2/11, −1/11, 1/9), ×6, 22 cm⁻¹, 1.7 km/s, 5.8 ps, 1.1%; branch 2 at q = (2/11, 0, 1/9), ×12, 27 cm⁻¹, 1.7 km/s, 2.9 ps, 1.0%; branch 1 at q = (1/11, 0, 0), ×6, 8 cm⁻¹, 1.3 km/s, 6.2 ps, 0.9%; branch 1 at q = (1/11, 0, 2/9), ×12, 22 cm⁻¹, 1.7 km/s, 2.3 ps, 0.8%. The modes nearest Γ also stand for the longer waves that the mesh misses, so their shares, and those of the lowest frequencies, depend on the mesh. The four-phonon rates are sampled at random, so the lifetime and share of a mode that is scattered mostly that way can be far off.", "It would be 58% higher without four-phonon scattering, the same with one isotope of each element, and the same by relaxation times. Tunnelling between modes gives 57% of it, or 0.39 W/(m K), which is left out of the shares of the heat above. Our own correction for the longest sound waves, which phono3py's mesh samples poorly, gives 3% of the conductivity. In grains of 100 nm, whose walls scatter every phonon, it is 0.68 W/(m K), or 99% as much. That includes 0.39 W/(m K) of tunnelling, which was calculated again with the walls' scattering added to the modes' widths. Of the heat in those grains, tunnelling aside, half is carried below 106 cm⁻¹ and nine tenths below 271, and the lowest three branches carry 31%. With tunnelling, the conductivity within such a grain is 0.84 W/(m K) along a, 0.84 along b and 0.36 along c. Tunnelling isn't calculated again for the mean values without four-phonon scattering and with one isotope of each element, but is held at 0.39 W/(m K).", "By the fitted force constants, the lowest optical mode at Γ is 54 cm⁻¹, moving the atoms mostly perpendicular to c, with 67% of its kinetic energy on In and 18% on F; and the lowest mode of the waves that double the cell, at L, is 33 cm⁻¹, with 66% of its kinetic energy on In, 14% on F and 13% on Ga. Under 40 cm⁻¹ the fit can be off by tens of cm⁻¹, and can hide a weak instability. A mode can be low because its atoms are heavy, so these shares needn't show which atom is held most loosely.", "At 600 K its phonons are strongly damped. Heat then also shifts their frequencies, which is left out, and can change the value by a third or more.", "A separate calculation of its harmonic spectrum, by frozen waves, found no imaginary mode at its own wavevectors.", "The remaining notes are on the crystal's structure and ground state.", "The magnetic order is undecided, since the lowest states are too close to rank with confidence.", "The gap depends on the order: in r²SCAN+U and on the same k-points, another state, with a net moment of 3.0 μB per formula unit, has a gap that is 0.07 eV narrower."]}, "run_times": {"this_property": ["Drawing of randomly displaced supercells: 2 s on 4 vCPUs (AMD EPYC).", "r²SCAN+U single point, 82 runs (spin-polarised): from 12 s (54 atoms, 4 k-points) to 58 s (90 atoms, 2×2×2 k-mesh) on 16 vCPUs (AMD EPYC), summing to 37 min.", "PBEsol+U single point (18 atoms, 36 k-points, spin-polarised): 15 s on 4 vCPUs (AMD EPYC).", "PBEsol+U relaxation, 2 runs (18 atoms, spin-polarised): 19 s (36 k-points, 6 steps) and 21 s (147 k-points, 2 steps) on 16 vCPUs (AMD EPYC).", "PBEsol+U single point with band energies, 2 runs (18 atoms, 147 k-points, spin-polarised): 26 s (bands at 15 k-points) and 34 s (bands at 80 k-points) on 16 vCPUs (AMD EPYC).", "PBEsol+U DFPT permittivity and Born charges with their ground state (18 atoms, 45 k-points, further k-points of its own for the field's response, spin-polarised): 47 s on 16 vCPUs (AMD EPYC).", "phono3py and FourPhonon, phonon Boltzmann transport with three-phonon scattering and randomly sampled four-phonon processes, after a fit of force constants to given forces (9 atoms, 1,089 three-phonon q-points): 5.0 min on 16 vCPUs (AMD EPYC).", "Together these used 12 vCPU-hours."]}}